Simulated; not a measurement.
{"formula": "BaSrO2", "space_group": "R-3m", "property": "relaxed structure and formation energy", "method": {"name": "r²SCAN", "program": "dft", "known_error": "On oxides and halides in our tests, it missed measured formation enthalpies by 0.07 eV per atom and volumes by 1% on average. Its competing phases and elements may have used any of our builds. Put on one zero, their energies agreed within 0.13 meV per atom in nine of ten, but about one magnetic run in fifty ended in another state."}, "notes": ["A learned potential took the relaxation's first steps, and DFT finished it. No distortion of lower symmetry was looked for, except any that an order of spins or orbitals brings, so the crystal may be unstable against one.", "The hull is built from a list of measured and predicted phases of these elements, in the same method. Most of those were relaxed by a learned potential and then loosely by DFT, which in a few left the potential's cell as it was.", "The formation energy is relative to bcc Ba, fcc Sr (ferromagnetic in r²SCAN, unlike the real metal; the moments lower that metal by about 8 meV per Sr atom) and O₂ molecules.", "The relaxed crystal is itself among the listed phases, one from the Materials Project.", "The gap in r²SCAN is typically 20 to 30% too narrow, by our tests."], "caution": "Some of these results are doubtful; see the notes after them.", "values": {"formation_energy_eV_per_atom": -2.845, "energy_above_hull_meV_per_atom": 23, "cohesive_energy_eV_per_atom": 5.22, "band_gap_eV": 3.03, "gap_is_direct": true, "least_direct_gap_eV": 3.03, "density_g_per_cm3": 5.57, "volume_Å3_per_atom": 19.15, "magnetic_order": "none", "dimensions_of_bonding": 3, "is_polar": false, "nearest_neighbours_Å": {"Sr–O": 2.62, "Ba–O": 2.73}, "neighbours": {"Ba": "6 O at 2.73 Å [BaO₆ octahedron]", "Sr": "6 O at 2.62 Å [SrO₆ octahedron]", "O": "3 Sr at 2.62 Å and 3 Ba at 2.73 Å"}, "shortest_distances_of_other_pairs_Å": {"Ba–Ba": 3.78, "Sr–Sr": 3.78, "Ba–Sr": 3.79}, "lowest_mixture_of_other_formulas": [{"formula": "BaO", "space_group": "Fm-3m", "share_of_atoms": 0.5, "formation_energy_eV_per_atom": -2.759, "structure_is_from": "the Materials Project"}, {"formula": "SrO", "space_group": "Fm-3m", "share_of_atoms": 0.5, "formation_energy_eV_per_atom": -2.976, "structure_is_from": "the Materials Project"}], "energy_above_that_mixture_meV_per_atom": 23}, "structure": {"cell": {"a": 3.775, "c": 18.621}, "sites": [["Ba", "3a", 0, 0, 0], ["Sr", "3b", 0, 0, 0.5], ["O", "6c", 0, 0, 0.2448]], "relaxed_in": "r²SCAN", "before_relaxation": {"source": "a calculated one from the Materials Project", "space_group": "R-3m", "cell": {"a": 3.821, "c": 18.771}, "sites": [["Ba", "3a", 0, 0, 0], ["Sr", "3b", 0, 0, 0.5], ["O", "6c", 0, 0, 0.2445]]}}, "notes_on_the_results": {"notes": ["Through its 6 O, Ba shares edges with 6 Ba and 6 Sr, and corners with 6 Sr. Through its 6 O, Sr shares edges with 6 Ba and 6 Sr, and corners with 6 Ba.", "Learned potentials relaxed some other structures of this formula and put them higher, and DFT didn't calculate them, so one may still be lower. The nearest is in space group P4/mmm, and is estimated to lie about 30 meV per atom higher.", "No moments survive from a start with parallel spins.", "The band gap is direct, at the zone-boundary point k = (0, 0.5, 1). Here k is in the reciprocal axes of the conventional cell."]}, "run_times": {"relaxation_and_ground_state": ["The learned potential PET-MAD, first guess at the structure, which DFT may not use (4 atoms): 10 s on 4 vCPUs (AMD EPYC).", "r²SCAN single point, 2 runs (4 atoms): 2 s (108 k-points, spin-polarised) and 6 s (500 k-points) on 4 vCPUs.", "r²SCAN relaxation (4 atoms, 108 k-points, 4 steps): 5 s on 4 vCPUs (Intel Xeon 6975P-C).", "r²SCAN single point with band energies, 2 runs (4 atoms, 108 k-points): 3 s (bands at 8 k-points) and 10 s (bands at 98 k-points) on 4 vCPUs.", "Together these used 2.4 vCPU-minutes."]}}